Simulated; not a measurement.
{"formula": "Ta2Sb2S7", "space_group": "Imm2", "property": "doping limits", "method": {"name": "r²SCAN+rVV10 supercells of the charged native defects, at one k-point, corrected for their size, and set against HSE06's band edges", "program": "VASP 6.6.1, with our DFT code for the band edges and the permittivity, and pydefect 0.10.1 for the correction", "known_error": "Where two crystals' limits differed by 0.75 eV or more, the one with the lower value had reached the higher measured carrier density in 26 of 26 p-type pairs, mostly against three oxides, and 36 of 47 n-type ones, and in wide gaps the limits can be too hopeful by 0.7 eV or more."}, "notes": ["A limit is the Fermi level at which the first of these native defects costs nothing, and says nothing of whether a dopant dissolves or is shallow."], "caution": "Some of these results are doubtful; see the notes after them.", "structure": {"cell": {"a": 3.467, "b": 13.276, "c": 12.176}, "sites": [["Ta", "2a", 0, 0, 0], ["Ta", "2b", 0, 0.5, 0.2583], ["Sb", "4d", 0, 0.2009, 0.5314], ["S", "2a", 0, 0, 0.6011], ["S", "4d", 0, 0.1147, 0.8477], ["S", "4d", 0, 0.3072, 0.1767], ["S", "4d", 0, 0.3909, 0.5844]], "relaxed_in": "r²SCAN+rVV10", "starting_structure": "a calculated one from the Alexandria database"}, "values": {"host_band_gap_eV": 0.65, "p_type_limit_above_valence_band_eV": -0.17, "n_type_limit_below_conduction_band_eV": null, "growth_for_these_limits": "the best for each doping"}, "ground_state": {"method": "r²SCAN+rVV10", "program": "our DFT code", "energy_above_hull_meV_per_atom": 108, "magnetic_order": "none"}, "notes_on_the_results": {"notes": ["The limits are from vacancies of Ta, Sb and S; interstitial Ta, Sb and S; the antisites Ta on Sb, Ta on S, Sb on Ta, Sb on S, S on Ta and S on Sb. Of the sites of S, only three were calculated. Net charges are in brackets, with any spin. The elements' usual charges are no guide here, so each is taken with its electrons paired at growing charges of both signs, up to one that is too great for it, and beyond 4 only as far as its ions' full charges lead. Unpaired electrons are tried where one of those states has a level for them. A listed state needn't be the defect's stable one anywhere in the gap, and at a high charge may include carriers that the host traps beside it. A defect that rebuilds its bonds in a way that wasn't calculated may cost less, which would make a limit too hopeful. The supercell has 55 atoms, and its images lie 12.2 Å apart. There, at one mean-value k-point, away from Γ, VASP relaxed 262 defect structures with PBEsol, and then, with r²SCAN+rVV10, each defect's best at each charge that it held. A relaxation stops, often at its first step in the second functional, once it is predicted to gain under 4 meV more in the first or 8 meV in the second, and that gain is counted. One that runs out of steps may have up to 50 meV left. The size correction (after Kumagai and Oba) uses a static permittivity of 10 to 81 by axis.", "Aligned by the mean electrostatic potential, HSE06's valence-band top lies 0.13 eV below r²SCAN+rVV10's, and its conduction-band bottom 0.16 eV above r²SCAN+rVV10's, whose gap is 0.36 eV with the supercell's settings. These values leave out spin–orbit coupling, which narrows the ground state's gap by 0.02 eV. The chemical potentials are bounded by the crystal's competing phases, calculated in our DFT code with r²SCAN+rVV10 at 0 K. Any lower form of its own formula is ignored. These energies put the crystal 108 meV per atom above its competing phases of other formulas, so it is taken as level with them, which narrows the chemical potentials' range or fixes them. No growth is in equilibrium with so unstable a crystal. Its own atoms' chemical potentials are on average 0.11 eV higher than those that are used, and one element's may be many times that, which could shift a limit either way.", "p-type limit: −0.17 eV, counted from the valence-band top into the gap, and so inside the band. Only with the Fermi level there would Sb on Ta (4+) cost nothing. By HSE06's edges that is too near the edge to tell whether p-type doping is hindered. This is with chemical potentials, counted from the elements at 0 K, of −2.59 eV for Ta, −0.02 eV for Sb and −0.52 eV for S, in equilibrium with solid Sb₂S₃ from the Materials Project, solid TaS₂ from the Materials Project and solid Ta₂₇S₅₀ from the Materials Project.", "In that growth, with the Fermi level at the valence-band top, the formation energies, in the order in which the donors would pin it, are 0.66 eV for Sb on Ta (4+), 1.57 eV for the S vacancy (5+, spin 1/2), 0.96 eV for Sb on Ta (3+, spin 1/2), 1.39 eV for the S vacancy (4+, spin 1), 0.92 eV for Sb on Ta (2+), 1.53 eV for the S vacancy (3+, spin 3/2), 1.67 eV for interstitial Sb (3+), 1.50 eV for interstitial Sb (2+, spin 1/2), 1.50 eV for interstitial S (2+), 0.92 eV for Sb on S (+), 1.85 eV for the S vacancy (2+), 1.26 eV for Sb on Ta (+, spin 1/2), 1.39 eV for interstitial Sb (+), 1.45 eV for interstitial S (+, spin 1/2), 5.62 eV for Ta on S (3+), 3.83 eV for interstitial Ta (2+, spin 1/2), 5.87 eV for interstitial Ta (3+), 2.05 eV for S on Sb (+), 2.17 eV for the S vacancy (+, spin 3/2), 2.68 eV for S on Ta (+), 5.53 eV for Ta on S (2+, spin 1/2), 3.61 eV for Ta on S (+) and 3.84 eV for interstitial Ta (+, spin 1). Where a defect costs more at a greater charge, by these energies it never takes that charge with the Fermi level in the gap. Sb on Ta (4+) has 4 S at 2.59 Å, where Ta had 6 S at 2.40 to 2.48 Å (of which 2 S are now 4.07 to 4.10 Å away), and lies 2.1 Å off the site.", "n-type limit: not settled, since the whole cell rearranged around one form of S on Ta (7−), which might pin first. The structures that did settle put it at −0.01 eV or more, counted from the conduction-band bottom into the gap. Only with the Fermi level at that value would interstitial S (2−) cost nothing. This is in the same growth.", "In that growth, with the Fermi level at the conduction-band bottom, the formation energies, in the order in which the acceptors would pin it, are 0.02 eV for interstitial S (2−), 0.07 eV for the S vacancy (2−), 0.13 eV for the Sb vacancy (3−), 0.52 eV for interstitial S (4−), 1.10 eV for S on Ta (7−), 0.53 eV for the Ta vacancy (3−), 0.67 eV for interstitial S (3−, spin 1/2), 0.26 eV for the S vacancy (−, spin 1/2), 0.96 eV for S on Sb (3−), 0.90 eV for Sb on Ta (2−), 1.80 eV for interstitial Sb (4−, spin 1/2), 0.45 eV for Sb on S (−), 1.40 eV for interstitial Sb (3−), 2.06 eV for the S vacancy (4−), 2.88 eV for S on Ta (5−), 1.26 eV for interstitial Sb (2−, spin 1/2), 0.67 eV for the Sb vacancy (−), 2.79 eV for Ta on Sb (4−), 0.71 eV for Sb on Ta (−, spin 1/2), 1.45 eV for the Ta vacancy (2−, spin 1/2), 2.49 eV for S on Ta (3−), 3.66 eV for Ta on S (4−, spin 1/2), 1.13 eV for interstitial Sb (−), 2.32 eV for Ta on Sb (2−), 4.81 eV for interstitial Ta (4−, spin 1/2), 3.80 eV for Ta on S (3−), 2.63 eV for S on Ta (2−, spin 1/2), 1.59 eV for the Ta vacancy (−), 4.93 eV for interstitial Ta (3−), 1.72 eV for S on Sb (−), 1.99 eV for Ta on Sb (−, spin 1/2), 2.47 eV for S on Ta (−), 5.06 eV for interstitial Ta (2−, spin 1/2), 3.93 eV for Ta on S (−) and 5.23 eV for interstitial Ta (−). Where a defect costs more at a greater charge, by these energies it never takes that charge with the Fermi level in the gap. Interstitial S (2−) has 2 Sb at 2.50 Å.", "The Ta vacancy (+), the Sb vacancy (+), interstitial Ta (5+), interstitial Ta (4+), interstitial Sb (5+), interstitial Sb (4+), interstitial S (4+), interstitial S (3+), Ta on Sb (2+), Ta on Sb (4+), Ta on Sb (+), Ta on Sb (3+), Ta on S (5+), Ta on S (7+), Ta on S (4+), Ta on S (6+), Sb on S (3+), Sb on S (2+), S on Ta (3+), S on Ta (2+), S on Sb (3+) and S on Sb (2+) are left out, since each doesn't hold that charge here, and takes electrons from the valence band or from distant atoms. The Ta vacancy (5−), the Ta vacancy (4−), the Sb vacancy (5−), the Sb vacancy (4−), Sb on Ta (4−), Sb on Ta (3−), Sb on S (3−), Sb on S (2−), S on Ta (4−), S on Ta (6−), S on Sb (5−) and S on Sb (4−) are left out, since each doesn't hold that charge here, and gives electrons to the conduction band or to distant atoms. Whether a defect holds a charge was tested only in PBEsol or r²SCAN, so a state that is left out might be held with the Fermi level between r²SCAN's band edge and HSE06's. The p-type limit lies beyond r²SCAN's own band edge, so such a state could pin the Fermi level sooner. A hole or an electron in a wide orbital that is made of a band's own states is taken to move with that band's edge from r²SCAN to HSE06. The formation energies above include that change, which is 0.26 eV for the S vacancy (5+, spin 1/2), 0.13 eV for interstitial Ta (+, spin 1), 0.13 eV for interstitial Ta (2+, spin 1/2), 0.26 eV for interstitial Sb (3+), 0.13 eV for interstitial Sb (2+, spin 1/2), 0.26 eV for interstitial S (2+), 0.13 eV for interstitial S (+, spin 1/2), 0.51 eV for Ta on S (3+), 0.39 eV for Ta on S (2+, spin 1/2), 0.26 eV for Sb on S (+), 0.26 eV for S on Sb (+), 0.16 eV for the S vacancy (−, spin 1/2), 0.16 eV for interstitial Sb (4−, spin 1/2), 0.32 eV for Ta on Sb (2−), 0.32 eV for Sb on Ta (2−), 0.16 eV for Sb on Ta (−, spin 1/2) and 0.16 eV for S on Ta (2−, spin 1/2).", "The remaining notes are on the crystal's structure and ground state.", "In r²SCAN+rVV10, a gap as narrow as this crystal's is often half the real one, or less."]}, "run_times": {"this_property": ["Our DFT code, r²SCAN single point, 2 runs (11 atoms): 8 s (48 k-points) and 16 s (135 k-points) on 4 vCPUs (AMD EPYC).", "Our DFT code, r²SCAN single point with band energies (11 atoms, 81 k-points, bands at 102 k-points): 15 s on 16 vCPUs (AMD EPYC).", "Our DFT code, r²SCAN single point with band energies, 2 runs (11 atoms, 81 k-points): 17 s (bands at 4 k-points) and 24 s (bands at 41 k-points) on 4 vCPUs.", "Our DFT code, HSE06 single point with band energies (11 atoms, 81 k-points, bands at 7 k-points): 3.1 min on 16 vCPUs (Intel Xeon).", "Our DFT code, HSE06 single point (11 atoms, 81 k-points): 1.7 min on 16 vCPUs (Intel Xeon).", "Our DFT code, r²SCAN DFPT Γ-point phonons, permittivity and Born charges with their ground state (11 atoms, 135 k-points, further k-points of its own for the field's response): 3.1 min on 16 vCPUs (Intel Xeon).", "Our DFT code, r²SCAN DFPT Γ-point phonons with their ground state (11 atoms, 640 k-points): 7.6 min on 16 vCPUs (Intel Xeon).", "pydefect, finite-size charge corrections, 331 runs: 1 to 3 s each on 4 vCPUs, summing to 13 min.", "Its runs, timed or not, include those on the perfect crystal, and any on an element, but not those behind its hull of competing phases."]}}